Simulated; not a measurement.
{"formula": "Ba6MgZn5", "space_group": "Cmmm", "property": "electric field gradients and quadrupole couplings", "method": {"name": "r²SCAN", "program": "dft", "known_error": "In our tests on 74 crystals, 83 quadrupole couplings of various elements lay typically 10% from the measured ones, and within 25% four times in five, though small ones can be far off."}, "notes": ["The gradients are for atoms at rest. Vzz is the tensor's principal value of largest size. A coupling is the size of eQVzz/h, for the isotope's tabulated quadrupole moment Q (Stone, IAEA, INDC(NDS)-0833, 2021). A site's number counts its element's sites in the structure's order."], "caution": "Some of these results are doubtful; see the notes after them.", "structure": {"cell": {"a": 5.802, "b": 17.478, "c": 8.305}, "sites": [["Ba", "4k", 0, 0, 0.2656], ["Ba", "8n", 0, 0.3286, 0.2542], ["Mg", "2b", 0.5, 0, 0], ["Zn", "2c", 0.5, 0, 0.5], ["Zn", "4i", 0, 0.155, 0], ["Zn", "4j", 0, 0.1666, 0.5]], "relaxed_in": "r²SCAN", "starting_structure": "a calculated one from the Alexandria database"}, "values": {"sites": {"Ba1": {"Vzz_1e21_V_per_m2": 1.03, "asymmetry": 0.31, "isotope": "137Ba", "quadrupole_coupling_size_MHz": 5.89, "highest_NQR_line_MHz": 2.99}, "Ba2": {"Vzz_1e21_V_per_m2": -1.13, "asymmetry": 0.33, "isotope": "137Ba", "quadrupole_coupling_size_MHz": 6.44, "highest_NQR_line_MHz": 3.28}, "Mg": {"Vzz_1e21_V_per_m2": -0.18, "asymmetry": 0.93, "isotope": "25Mg", "quadrupole_coupling_size_MHz": 0.885, "highest_NQR_line_MHz": 0.237}, "Zn1": {"Vzz_1e21_V_per_m2": 1.19, "asymmetry": 0.09, "Vzz_axis": "along a", "isotope": "67Zn", "quadrupole_coupling_size_MHz": 3.5, "highest_NQR_line_MHz": 1.05}, "Zn2": {"Vzz_1e21_V_per_m2": -0.44, "asymmetry": 0.38, "Vzz_axis": "along a", "isotope": "67Zn", "quadrupole_coupling_size_MHz": 1.3, "highest_NQR_line_MHz": 0.38}, "Zn3": {"Vzz_1e21_V_per_m2": -0.5, "asymmetry": 0.29, "Vzz_axis": "along a", "isotope": "67Zn", "quadrupole_coupling_size_MHz": 1.48, "highest_NQR_line_MHz": 0.438}}}, "ground_state": {"method": "r²SCAN", "program": "dft", "energy_above_hull_meV_per_atom": 42, "magnetic_order": "none"}, "notes_on_the_results": {"notes": ["At Zn1, a coarser mesh of k-points changes the gradient by 6%.", "At Zn2, a coarser mesh of k-points changes the gradient by 12%.", "At Ba1, Ba2 and Mg, a coarser mesh of k-points may change the gradient by up to a quarter, or by 0.04 × 10²¹ V/m² where it is small.", "Where the asymmetry is near 1, Vzz's sign and axis say little."]}, "run_times": {"this_property": ["r²SCAN single point with electric field gradients (12 atoms, 480 k-points): 19 s on 16 vCPUs (AMD EPYC).", "r²SCAN single point with electric field gradients (12 atoms, 192 k-points): 24 s on 4 vCPUs (AMD EPYC).", "Together these used 6.7 vCPU-minutes."]}}